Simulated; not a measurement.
{"material": "amorphous SiO₂/largely crystalline HfO₂ with an oxide layer of 50% Ge and 50% Ra", "family": "dipole layers between amorphous silica and largely crystalline hafnia", "design": {"dopant": "Ra", "codopant": "Ge", "share": 50}, "added_cations_1e14_per_cm2": {"Ge": 3.63, "Ra": 3.63}, "method": "Learned potentials made this structure. NEP89 quenched the two films, and PET-MAD relaxed them, and then, with every mass set to 25 u, melted the middle of the stack at 5000 K, held it at 3200 K for 4.5 ps, cooled it to 1400 K in 9 ps and then to 100 K, and relaxed it. r²SCAN at 500 eV (PAW, Γ point, dipole correction) then relaxed it for up to 12 steps, towards 0.12 eV/Å. Atoms tagged 0 stayed where the potentials put them, and those tagged 2 moved as one body. The undoped stacks' and crystalline oxides' values were calculated beforehand in the DFT code, with the same PAW files. A threshold shift is the vacuum step of a blank, which is the same stack with a layer of HfO₂, less this stack's.", "check_against_measurements": "This method missed its check: for six elements, differences between mean shifts were 0.32 V off, where 0.25 was allowed and predicting no change gives 0.44. That supports a large change's direction, and not its size. The other quantities are unchecked. No measured shift was compared for Ge. No measured shift was compared for Ra.", "limits": "There is no silicon channel, gate metal or fixed charge, and the layer was put at the interface by hand. The potentials have no explicit long-range electrostatics. PET-MAD's energies favour large dipoles more than r²SCAN's do, so it probably exaggerates differences between layers. The slab's free faces can set its gap. The melt's height is fixed by an assumed volume for each oxide, which the added thickness mostly repeats.", "note": "This is one small glass. Its step scatters from glass to glass by 0.6 to 1.2 V, depending on the layer, so only the mean of many is a prediction. A state's shares are as the DFT code divides it among the atoms, and another division would give other shares.", "zero_of_the_shifts": "The blank only adds HfO₂ to HfO₂, which should shift nothing, yet its vacuum step lies 0.26 ± 0.05 V from that of the stack with no layer, for an unknown cause. So the zero of these shifts is unsure by about that much, and those from the blank were mostly more negative than the measured ones.", "threshold_shift_of_all_cells_V": {"mean": -0.895, "standard_error": 0.082, "cells": 118, "mean_from_the_stack_with_no_layer": -0.644}, "r2SCAN": {"vacuum_step_hafnia_less_silica_eV": -1.064, "slab_gap_eV": 3.405, "highest_filled_state_shares": {"O": 0.92, "Si": 0.0, "Hf": 0.04, "Ge": 0.0, "Ra": 0.04}, "lowest_empty_state_shares": {"O": 0.6, "Si": 0.03, "Hf": 0.1, "Ge": 0.19, "Ra": 0.07}, "threshold_shift_V": -0.437, "largest_force_left_eV_per_angstrom": 0.08, "dopants": {"Ge": {"effective_coordination_number": 4.17, "oxygen_bond_angstrom": 1.791, "share_of_its_oxygens_on_Si": 0.33, "share_of_its_oxygens_on_Hf": 0.47}, "Ra": {"effective_coordination_number": 6.05, "oxygen_bond_angstrom": 2.813, "share_of_its_oxygens_on_Si": 0.45, "share_of_its_oxygens_on_Hf": 0.5}}, "Si_O_Si_bridges": 45, "oxygens_on_one_Si": 7, "O_O_bonds": 0}, "structure_from_the_learned_potentials": {"cell_angstrom": [10.5, 10.5, 30.0], "elements": "O Si O O O O Si O O O Si O O O Si O O Si O Si O Si O O O Si O Si Si O Si Si O O O O Si O O O O O Si O O O O O Si Si Si Si O O O O O O O O Si O O Si Si Si O O Si O Si O O Hf O Hf Hf Hf Hf O Hf O Hf Hf O O Hf O Hf O Hf O Hf O O Hf O O O Hf O Hf O O O O O O O O O O Hf O O O O O O O O O O O Hf Hf Hf O Hf O O Hf O O O O Hf O Hf O Hf O O O Ge O O Ge Ra O O O Ra Ge O Ge O Ra Ra O O O O O", "tags": "01010000100110100100010101110100001000111101111011010101101111101001001111221122122112121211222211111221222112212122211112221221111212111222212111111111111111111111", "positions_angstrom": [[2.121, 7.28, 5.422], [6.077, 9.096, 10.059], [10.264, 1.556, 8.156], [8.757, 2.356, 13.686], [2.691, 8.242, 7.911], [8.355, 8.876, 6.976], [4.831, 10.38, 6.305], [0.05, 10.174, 6.196], [7.579, 8.796, 10.692], [6.27, 8.581, 8.544], [0.687, 0.964, 6.933], [2.426, 8.094, 12.309], [1.27, 2.309, 10.148], [10.127, 7.461, 5.793], [4.034, 8.399, 12.097], [0.096, 8.623, 8.208], [5.405, 4.219, 6.571], [5.886, 5.059, 10.273], [1.073, 3.748, 7.761], [0.381, 2.865, 8.916], [3.674, 9.359, 5.727], [8.554, 3.606, 10.594], [3.021, 3.514, 5.898], [4.266, 9.926, 12.523], [0.8, 4.905, 5.438], [7.613, 5.785, 15.52], [6.373, 6.008, 14.429], [8.15, 3.849, 13.33], [0.868, 6.426, 6.005], [7.188, 4.139, 9.945], [1.425, 3.586, 6.186], [3.498, 0.993, 8.528], [4.831, 1.484, 5.831], [4.603, 10.494, 7.898], [5.704, 0.091, 10.519], [6.742, 6.724, 6.814], [9.913, 8.779, 6.746], [4.023, 2.496, 8.13], [4.798, 8.196, 10.671], [2.736, 1.293, 12.186], [9.952, 8.252, 12.082], [8.877, 4.407, 11.992], [6.857, 8.356, 7.058], [4.788, 4.22, 11.108], [3.981, 3.873, 13.648], [9.728, 3.812, 9.536], [6.425, 6.118, 11.474], [1.055, 6.288, 7.624], [5.031, 3.454, 12.559], [6.328, 6.801, 12.957], [1.317, 7.613, 8.514], [8.403, 8.841, 12.073], [0.813, 2.128, 5.783], [3.043, 8.909, 15.368], [2.126, 0.716, 7.675], [5.169, 1.885, 12.191], [3.388, 0.736, 10.085], [6.137, 9.443, 6.062], [8.501, 2.032, 11.073], [1.291, 7.302, 10.088], [4.383, 0.694, 11.443], [1.09, 10.118, 10.706], [8.603, 4.831, 14.58], [5.452, 5.758, 7.185], [9.103, 1.345, 12.417], [3.242, 7.932, 6.393], [4.287, 6.706, 6.578], [4.806, 7.397, 13.128], [4.372, 2.923, 6.587], [5.309, 5.519, 8.791], [1.444, 1.134, 11.252], [7.534, 7.891, 13.08], [4.816, 7.682, 17.076], [7.958, 5.755, 19.156], [2.592, 3.372, 22.557], [4.342, 4.786, 23.043], [4.199, 5.703, 19.041], [9.504, 3.07, 20.465], [4.342, 10.033, 23.057], [6.096, 5.898, 22.763], [6.249, 8.505, 20.422], [9.591, 3.368, 22.561], [0.842, 4.783, 23.043], [2.638, 8.331, 20.421], [4.616, 7.322, 20.243], [2.592, 0.646, 22.761], [9.67, 8.292, 20.5], [4.341, 8.659, 24.528], [3.582, 3.045, 17.462], [7.838, 3.411, 24.516], [4.34, 0.573, 19.261], [4.129, 0.433, 17.093], [9.593, 2.117, 24.145], [2.591, 8.62, 22.573], [4.338, 3.414, 24.514], [0.843, 10.032, 23.057], [0.805, 9.712, 20.844], [6.386, 10.266, 19.093], [0.895, 7.194, 20.66], [0.848, 5.748, 19.071], [6.584, 3.75, 13.089], [7.844, 4.784, 23.047], [0.842, 6.218, 24.574], [0.702, 0.344, 17.065], [4.342, 0.975, 24.574], [6.089, 3.374, 22.559], [6.09, 8.621, 22.574], [7.584, 1.944, 20.465], [6.105, 4.967, 19.219], [0.843, 0.974, 24.575], [0.845, 3.412, 24.514], [2.292, 3.06, 16.027], [2.592, 7.365, 24.152], [6.158, 9.502, 15.986], [7.848, 6.218, 24.577], [9.592, 0.641, 22.766], [6.094, 0.646, 22.763], [9.414, 9.664, 18.946], [9.673, 6.972, 18.844], [7.901, 4.454, 20.877], [0.84, 4.463, 20.856], [9.593, 5.896, 22.759], [9.59, 8.617, 22.572], [4.342, 6.219, 24.572], [5.939, 3.253, 20.393], [7.841, 10.031, 23.059], [6.092, 2.122, 24.144], [7.976, 9.792, 20.963], [2.483, 3.042, 20.541], [4.353, 4.847, 17.177], [4.439, 9.733, 20.876], [2.593, 2.122, 24.143], [2.592, 1.765, 18.826], [2.591, 5.898, 22.758], [0.772, 5.696, 17.047], [2.62, 9.733, 19.014], [0.824, 0.442, 19.02], [7.842, 0.972, 24.578], [9.594, 7.364, 24.152], [0.842, 8.659, 24.528], [6.094, 7.367, 24.154], [4.192, 4.541, 20.828], [7.837, 8.658, 24.53], [9.363, 1.604, 18.881], [1.012, 8.495, 11.314], [7.844, 7.188, 20.719], [9.58, 4.385, 18.927], [6.58, 8.059, 16.884], [10.487, 8.3, 16.548], [8.509, 10.365, 12.645], [0.226, 1.332, 12.391], [4.281, 1.941, 20.816], [2.346, 0.892, 14.678], [4.36, 9.349, 16.364], [7.648, 5.157, 16.982], [8.068, 0.436, 19.521], [0.754, 1.937, 20.538], [3.193, 5.815, 15.096], [10.121, 3.319, 16.557], [2.564, 4.27, 18.863], [2.55, 6.922, 18.844], [7.924, 7.394, 15.869], [5.253, 2.404, 18.585], [7.035, 7.675, 18.506]]}, "structure_after_r2SCAN": {"cell_angstrom": [10.5, 10.5, 30.0], "elements": "O Si O O O O Si O O O Si O O O Si O O Si O Si O Si O O O Si O Si Si O Si Si O O O O Si O O O O O Si O O O O O Si Si Si Si O O O O O O O O Si O O Si Si Si O O Si O Si O O Hf O Hf Hf Hf Hf O Hf O Hf Hf O O Hf O Hf O Hf O Hf O O Hf O O O Hf O Hf O O O O O O O O O O Hf O O O O O O O O O O O Hf Hf Hf O Hf O O Hf O O O O Hf O Hf O Hf O O O Ge O O Ge Ra O O O Ra Ge O Ge O Ra Ra O O O O O", "tags": "01010000100110100100010101110100001000111101111011010101101111101001001111221122122112121211222211111221222112212122211112221221111212111222212111111111111111111111", "positions_angstrom": [[2.121, 7.28, 5.422], [6.048, 9.112, 10.052], [10.264, 1.556, 8.156], [8.753, 2.369, 13.657], [2.691, 8.242, 7.911], [8.355, 8.876, 6.976], [4.831, 10.38, 6.305], [0.05, 10.174, 6.196], [7.559, 8.834, 10.672], [6.27, 8.581, 8.544], [0.687, 0.964, 6.933], [2.397, 8.146, 12.295], [1.268, 2.337, 10.151], [10.127, 7.461, 5.793], [4.011, 8.427, 12.09], [0.096, 8.623, 8.208], [5.405, 4.219, 6.571], [5.875, 5.065, 10.279], [1.073, 3.748, 7.761], [0.381, 2.865, 8.916], [3.674, 9.359, 5.727], [8.546, 3.597, 10.57], [3.021, 3.514, 5.898], [4.272, 9.945, 12.531], [0.8, 4.905, 5.438], [7.596, 5.79, 15.457], [6.354, 6.002, 14.378], [8.156, 3.865, 13.294], [0.868, 6.426, 6.005], [7.17, 4.131, 9.946], [1.425, 3.586, 6.186], [3.498, 0.993, 8.528], [4.831, 1.484, 5.831], [4.603, 10.494, 7.898], [5.668, 0.104, 10.488], [6.742, 6.724, 6.814], [9.913, 8.779, 6.746], [4.023, 2.496, 8.13], [4.762, 8.22, 10.653], [2.753, 1.315, 12.16], [9.918, 8.255, 12.015], [8.903, 4.401, 11.955], [6.857, 8.356, 7.058], [4.772, 4.239, 11.11], [4.007, 3.81, 13.662], [9.708, 3.808, 9.495], [6.41, 6.144, 11.449], [1.055, 6.288, 7.624], [5.038, 3.443, 12.547], [6.289, 6.818, 12.939], [1.317, 7.613, 8.514], [8.376, 8.855, 12.052], [0.813, 2.128, 5.783], [2.851, 8.794, 15.413], [2.126, 0.716, 7.675], [5.202, 1.898, 12.119], [3.358, 0.716, 10.072], [6.137, 9.443, 6.062], [8.512, 2.021, 11.041], [1.298, 7.309, 10.083], [4.358, 0.712, 11.444], [1.068, 10.141, 10.676], [8.607, 4.86, 14.522], [5.452, 5.758, 7.185], [9.108, 1.354, 12.398], [3.242, 7.932, 6.393], [4.287, 6.706, 6.578], [4.764, 7.399, 13.101], [4.372, 2.923, 6.587], [5.309, 5.519, 8.791], [1.452, 1.147, 11.242], [7.498, 7.911, 13.046], [4.76, 7.63, 17.111], [7.952, 5.768, 19.027], [2.58, 3.374, 22.429], [4.331, 4.789, 22.915], [4.182, 5.763, 18.869], [9.477, 3.088, 20.334], [4.33, 10.036, 22.929], [6.085, 5.901, 22.635], [6.23, 8.51, 20.292], [9.579, 3.371, 22.433], [0.83, 4.786, 22.915], [2.613, 8.348, 20.3], [4.594, 7.355, 20.135], [2.58, 0.649, 22.633], [9.649, 8.303, 20.369], [4.329, 8.662, 24.4], [3.556, 3.103, 17.328], [7.826, 3.413, 24.388], [4.328, 0.596, 19.13], [4.114, 0.361, 16.994], [9.581, 2.12, 24.017], [2.58, 8.623, 22.445], [4.327, 3.417, 24.386], [0.832, 10.034, 22.929], [0.789, 9.733, 20.73], [6.376, 10.284, 18.948], [0.872, 7.219, 20.546], [0.823, 5.758, 18.927], [6.598, 3.762, 13.039], [7.832, 4.786, 22.919], [0.83, 6.221, 24.446], [0.648, 0.472, 16.955], [4.331, 0.978, 24.446], [6.078, 3.376, 22.431], [6.078, 8.624, 22.446], [7.542, 1.957, 20.342], [6.081, 5.016, 19.121], [0.831, 0.976, 24.447], [0.833, 3.415, 24.386], [2.251, 3.097, 15.939], [2.581, 7.368, 24.024], [5.978, 9.356, 15.779], [7.836, 6.22, 24.449], [9.58, 0.643, 22.638], [6.083, 0.649, 22.635], [9.414, 9.685, 18.831], [9.654, 6.987, 18.736], [7.89, 4.467, 20.755], [0.836, 4.48, 20.744], [9.582, 5.899, 22.631], [9.579, 8.62, 22.444], [4.33, 6.222, 24.444], [5.913, 3.287, 20.255], [7.829, 10.034, 22.931], [6.081, 2.124, 24.016], [7.957, 9.814, 20.841], [2.482, 3.08, 20.408], [4.333, 4.883, 17.036], [4.421, 9.762, 20.748], [2.581, 2.125, 24.015], [2.594, 1.792, 18.713], [2.579, 5.901, 22.63], [0.776, 5.729, 16.937], [2.582, 9.751, 18.891], [0.815, 0.481, 18.909], [7.831, 0.975, 24.45], [9.582, 7.367, 24.024], [0.831, 8.662, 24.4], [6.082, 7.37, 24.026], [4.168, 4.566, 20.701], [7.826, 8.661, 24.402], [9.327, 1.62, 18.781], [0.993, 8.52, 11.286], [7.823, 7.21, 20.603], [9.574, 4.392, 18.811], [6.518, 8.02, 16.768], [10.55, 8.327, 16.491], [8.525, 10.369, 12.652], [0.233, 1.333, 12.381], [4.277, 1.966, 20.694], [2.279, 0.865, 14.674], [4.224, 9.233, 16.334], [7.605, 5.144, 16.909], [8.044, 0.447, 19.403], [0.738, 1.971, 20.391], [2.992, 5.788, 14.964], [10.069, 3.216, 16.459], [2.561, 4.308, 18.737], [2.521, 6.956, 18.748], [7.92, 7.387, 15.805], [5.243, 2.428, 18.46], [7.021, 7.702, 18.394]]}, "run_times": ["melt and quench of 2 cells with the learned potential PET-MAD, 64 runs (164 atoms): 2,034 to 4,594 s each on 4 vCPUs (AMD EPYC, Intel Xeon).", "r²SCAN relaxation, 128 runs (164 atoms): 271 to 3,019 s each on 16 vCPUs (AMD EPYC, Intel Xeon).", "HSE06 single point, 4 runs (164 atoms): 438 to 837 s each on 16 vCPUs (AMD EPYC, Intel Xeon)."]}